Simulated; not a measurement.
{"formula": "Na2TlPaTe4", "space_group": "P2/m", "property": "refractive index and optical absorption", "method": {"name": "r²SCAN+rVV10 by independent particles, moved to HSE06's gap, without excitons, local fields, phonons or spin–orbit coupling", "program": "dft", "known_error": "In our tests on 54 crystals with direct gaps over 1.2 eV, it missed the refractive index measured below the gap by 3% on average, while Abbe numbers were about a quarter too high, and absorption near the edge was often only half the measured."}, "notes": ["The onsets share the error of HSE06's gap. In our three tests on gaps that end in an empty f level, HSE06 without spin–orbit coupling lay 0 to 1.1 eV above the measured optical gap.", "Coordinates of k are in the reciprocal axes of the conventional cell.", "The remaining notes are on the crystal's structure and ground state.", "Few compounds of Pa have been made, so a missing competing phase is likelier than usual.", "The ground state's two gaps alone don't show whether spin–orbit coupling has inverted the bands.", "With spin–orbit coupling a gap in r²SCAN+rVV10 is usually too narrow, unless the bands are inverted, so it needn't be nearer the real one than the gap without."], "caution": "Some of these results are doubtful; see the notes after them.", "values": {"refractive_index_at_long_wavelengths": 2.86, "electronic_permittivity": 8.17, "refractive_index_at_589_nm": 3.45, "refractive_index_at_589_nm_by_polarisation": {"nearly perpendicular to the bc plane": 3.01, "along b": 3.53, "at 9° from c": 3.78}, "birefringence_at_long_wavelengths": 0.434, "birefringence_at_589_nm": 0.764, "abbe_number": null, "onset_of_direct_absorption_at_1_per_μm_eV": 1.54, "onset_above_band_gap_eV": 0.6, "onset_of_direct_absorption_at_10_per_μm_eV": 2.06, "direct_absorption_at_589_nm_per_μm": 11, "efficiency_of_an_ideal_solar_cell_0.5_μm_thick_by_direct_absorption_percent": 16.9}, "structure": {"cell": {"a": 7.548, "b": 4.518, "c": 8.213, "beta": 108.95}, "sites": [["Na", "1a", 0, 0, 0], ["Na", "1f", 0, 0.5, 0.5], ["Tl", "1e", 0.5, 0.5, 0], ["Pa", "1g", 0.5, 0, 0.5], ["Te", "2m", 0.2623, 0, 0.7195], ["Te", "2n", 0.2665, 0.5, 0.276]], "relaxed_in": "r²SCAN+rVV10", "starting_structure": "a calculated one from the Alexandria database"}, "ground_state": {"method": "r²SCAN+rVV10", "program": "dft", "energy_above_hull_meV_per_atom": 33, "magnetic_order": "none"}, "notes_on_the_results": {"notes": ["Every transition is moved up by 0.73 eV, which makes the least direct gap 1.31 eV, as in HSE06. The band gap in HSE06 is 0.94 eV, and without phonons nothing is absorbed between the two.", "The transition across r²SCAN+rVV10's least direct gap, at the zone-boundary point k = (0, 0, 0.5), is forbidden or nearly so: its Kane energy 2|p|²/m is under 0.01 eV. The first transition at that point whose mean Kane energy is 1 eV or more lies 2.14 eV higher.", "The polarisations' onsets lie close together: their spread, from where one reaches 1 per μm to where all do, is 0.06 eV.", "Up to 8 eV, the mean ε₂, smoothed by 0.1 eV, has peaks of 10 at 3.6 eV and 11 at 5.4 eV.", "Light of 589 nm lies above the direct gap, so the index there is the real part of a complex one, which we haven't tested and which can change fast with the wavelength. The mean index doesn't rise from 656 nm to 486, where it is 3.33 and 3.17, so it has no Abbe number.", "Sunlight (AM1.5G) offers 51.5 mA/cm² above the band gap of 0.94 eV, of which a film 500 nm thick on a mirror, with no reflection at its front, absorbs 28.9 by direct transitions. With only the radiative loss of a perfect absorber with that gap, a film's efficiency would be 16.9%. With so indirect a gap a real film also absorbs with a phonon's help, as silicon does, and could be far more efficient. That is as uncertain as the absorption near the edge.", "The shift exceeds the gap that it corrects, so the strength of the absorption near the edge is uncertain. If p, d or f levels of Tl, Pa and Te form a band edge, spin–orbit coupling mixes them, which can brighten a weak or forbidden transition, though not one that parity forbids. r²SCAN+rVV10 misplaces the f levels of Pa, so the transitions from or to them are unreliable.", "Spin–orbit coupling, which is left out, narrows the least direct gap by 0.23 eV, and may move the onsets by as much.", "The remaining notes are on the crystal's structure and ground state.", "In r²SCAN+rVV10, a gap as narrow as this crystal's is often half the real one, or less."]}, "run_times": {"this_property": ["HSE06 single point with band energies (8 atoms, 54 k-points, bands at 9 k-points): 3.9 min on 16 vCPUs (Intel Xeon).", "HSE06 single point (8 atoms, 54 k-points): 72 s on 16 vCPUs (Intel Xeon).", "r²SCAN+rVV10 single point with independent-particle optics (8 atoms, 120 k-points, 60-point k-mesh for the optics, 112 bands, k·p interpolation between the k-points): 57 s on 4 vCPUs (Intel Xeon).", "r²SCAN+rVV10 single point with independent-particle optics (8 atoms, 120 k-points, 1 k-point for the optics, 26 empty bands): 36 s on 4 vCPUs (Intel Xeon).", "Together these used 87 vCPU-minutes."]}}